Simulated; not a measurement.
{"formula": "PNH3F5", "space_group": "P2_1/c", "property": "effective masses", "method": {"name": "r²SCAN+rVV10 without spin–orbit coupling or phonons, as the bare bands' conductivity masses, averaged over each edge's carriers at 300 K", "program": "The DFT code and BoltzTraP2 26.3.1"}, "notes": ["A carrier's mass is the harmonic mean over directions.", "The distance to the next band is the least at one k-point, among the states within 0.1 eV of the edge.", "A density-of-states mass gives the effective density of states at 300 K, and can lie under the conductivity mass where a band isn't parabolic.", "Values are capped at 50 mₑ. A heavier mass is only rough, and the interpolation's noise can make it far too light.", "Coordinates of k are in the reciprocal axes of the conventional cell.", "The remaining notes are on the crystal's structure and ground state.", "In a crystal of molecules, the gap in r²SCAN+rVV10 was typically 35 to 45% narrower than by G₀W₀ in our tests."], "caution": "Some of these results are doubtful; see the notes after them.", "structure": {"cell": {"a": 4.699, "b": 8.947, "c": 9.428, "beta": 117.73}, "sites": [["P", "4e", 0.1417, 0.1147, 0.2487], ["N", "4e", 0.4621, 0.2294, 0.4025], ["H", "4e", 0.3381, 0.6661, 0.0322], ["H", "4e", 0.3869, 0.2274, 0.9798], ["H", "4e", 0.4737, 0.6834, 0.6466], ["F", "4e", 0.1167, 0.7303, 0.2466], ["F", "4e", 0.1332, 0.0202, 0.3918], ["F", "4e", 0.1642, 0.2176, 0.1121], ["F", "4e", 0.1383, 0.5171, 0.3851], ["F", "4e", 0.4143, 0.0057, 0.2489]], "relaxed_in": "r²SCAN+rVV10", "starting_structure": "a calculated one from the Materials Project"}, "values": {"electron_mass_mₑ": 0.59, "electron_masses_by_direction_mₑ": {"at 10° from c": 0.58, "along b": 0.59, "at 10° from the normal to the bc plane": 0.61}, "electron_density_of_states_mass_mₑ": 0.59, "effective_density_of_conduction_states_at_300_K_per_cm3": 1.1e+19, "conduction_bottom_at": "Γ", "distance_to_the_next_conduction_band_eV": 1.49, "hole_mass_mₑ": "over 50", "hole_masses_by_direction_mₑ": {"at 15° from a": 45, "along b": "over 50", "at 15° from the normal to the ab plane": "over 50"}, "hole_density_of_states_mass_mₑ": 37, "effective_density_of_valence_states_at_300_K_per_cm3": 5.7e+21, "valence_top_at": "near k = (0.09, 0.03, −0.05)", "distance_to_the_next_valence_band_eV": 0.0}, "ground_state": {"method": "r²SCAN+rVV10", "program": "dft", "energy_above_hull_meV_per_atom": 0, "magnetic_order": "none"}, "notes_on_the_results": {"notes": ["Holes, whose edge lies at a point near k = (0.09, 0.03, −0.05): 45.2 mₑ at 15° from a, 70 along b and 81 at 15° from the normal to the ab plane, with a harmonic mean of 61. Their density-of-states mass, with all bands and valleys, is 37.4 mₑ. At the edge's own wavevector, the next band lies 0.03 eV lower. Among the states within 0.1 eV of the edge, that vertical distance falls to zero.", "HSE06 puts the valence top at Γ, so the holes' masses may differ from these."], "on_the_method": {"known_error": "We have no test on crystals of molecules or on bands as narrow as its holes', whose masses depend strongly on the functional, and whose real carriers often hop as small polarons."}}, "run_times": {"this_property": ["r²SCAN+rVV10 single point with band energies, 6 runs (40 atoms, 36 k-points): from 11 s (bands at 1 k-point) to 52 s (bands at 156 k-points) on 16 vCPUs, summing to 2.4 min.", "BoltzTraP2, band interpolation and Boltzmann transport (40 atoms, 17 bands, 392 irreducible k-points): 8 s on 4 vCPUs (AMD EPYC).", "Together these used 39 vCPU-minutes."]}}